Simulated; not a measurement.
{"formula": "Ba3SrNb2O9", "space_group": "P-3m1", "property": "phonon spectrum", "method": {"name": "harmonic phonons by finite displacements in r²SCAN", "program": "Our DFT code for the forces and phonopy 4.13 for the interpolation, with our own scripts for the force constants and sums", "known_error": "In our tests of r²SCAN, 11 of 136 crystals with a measured structure had an imaginary mode, and in 7 crystals whose lowest mode was at 20i to 73i cm⁻¹, VASP's lay within 9 cm⁻¹ of it."}, "notes": ["The force constants are from frozen waves at 4 distinct wavevectors, on a superlattice that is at least 11 Å across.", "The LO–TO splitting is from Born charges and ε∞ found by perturbation theory in our DFT code with r²SCAN.", "The zone's boundary is listed only where a wave doubles the cell.", "The dispersion's lines are in the reciprocal axes of the conventional cell, and run from Γ up to the wave that doubles the primitive cell. A point with * is interpolated, which is least sure for the lowest branches, and can make a real mode imaginary. At ζ = 0 the longitudinal modes have their shift for that direction.", "A negative frequency is an imaginary one.", "The remaining notes are on the crystal's structure and ground state.", "A real form can lie above another if it is made at high pressure or temperature. DFT can also misrank two forms, as r²SCAN puts rutile above anatase, and hcp Co above bcc.", "In a wide-gap oxide of Ti, V, Nb, Ta, Mo or W, the gap in r²SCAN is typically 0 to 15% below the measured edge of absorption, by our tests."], "caution": "Some of these results are doubtful; see the notes after them.", "values": {"has_imaginary_modes": true, "most_imaginary_frequency_cm-1": -103, "most_imaginary_at": "A", "highest_frequency_cm-1": 835, "optical_frequencies_at_gamma_cm-1": [-88, -64, -64, 43, 71, 71, 76, 89, 91, 91, 95, 95, 103, 103, 110, 125, 125, 196, 196, 208, 220, 220, 223, 237, 264, 264, 292, 327, 327, 380, 380, 384, 402, 465, 465, 529, 628, 628, 639, 639, 803, 830], "frequencies_at_zone_boundary_cm-1": {"A": [-103, -91, -91, 55, 55, 57, 58, 58, 68, 94, 95, 95, 98, 98, 99, 109, 109, 155, 160, 160, 163, 164, 164, 223, 234, 234, 264, 264, 272, 318, 318, 367, 383, 383, 390, 401, 466, 466, 633, 633, 634, 634, 654, 820, 835], "M": [-64, 59, 63, 65, 69, 71, 74, 76, 87, 95, 103, 115, 115, 115, 133, 140, 151, 155, 161, 174, 185, 193, 197, 206, 221, 252, 275, 285, 316, 319, 324, 344, 356, 395, 405, 419, 460, 468, 500, 632, 636, 656, 774, 799, 805], "L": [-21, 27, 56, 63, 68, 71, 76, 77, 88, 97, 97, 110, 113, 119, 134, 136, 138, 149, 163, 178, 189, 202, 211, 218, 229, 234, 275, 277, 306, 312, 327, 336, 354, 390, 404, 420, 460, 471, 501, 630, 638, 668, 748, 799, 813]}, "dispersion_cm-1": {"(ζ, 0, 0)": {"ζ = 0": [-88, -64, 0, 0, 0, 43, 53, 71, 71, 76, 89, 91, 95, 95, 99, 103, 110, 118, 125, 190, 196, 206, 208, 220, 223, 237, 265, 265, 292, 327, 327, 368, 380, 381, 384, 402, 465, 487, 529, 628, 639, 639, 751, 803, 830], "ζ = 1/4*": [-68, -22, 50, 54, 67, 68, 69, 78, 79, 88, 89, 97, 105, 105, 112, 126, 130, 138, 140, 173, 191, 200, 205, 211, 228, 244, 254, 285, 302, 319, 324, 358, 373, 382, 404, 407, 463, 478, 514, 630, 638, 649, 761, 801, 819], "ζ = 1/2": [-64, 59, 63, 65, 69, 71, 74, 76, 87, 95, 103, 115, 115, 115, 133, 140, 151, 155, 161, 174, 185, 193, 197, 206, 221, 252, 275, 285, 316, 319, 324, 344, 356, 395, 405, 419, 460, 468, 500, 632, 636, 656, 774, 799, 805]}, "(ζ, ζ, 0)": {"ζ = 0": [-88, -64, 0, 0, 0, 43, 53, 71, 71, 76, 89, 91, 95, 95, 99, 103, 110, 118, 125, 190, 196, 206, 208, 220, 223, 237, 265, 265, 292, 327, 327, 368, 380, 381, 384, 402, 465, 487, 529, 628, 639, 639, 751, 803, 830], "ζ = 1/3*": [48, 61, 61, 69, 69, 72, 76, 76, 82, 87, 98, 98, 115, 115, 122, 156, 157, 157, 183, 183, 184, 191, 203, 203, 233, 269, 279, 279, 314, 314, 314, 342, 342, 404, 404, 421, 456, 483, 483, 632, 632, 659, 780, 799, 799], "ζ = 1/2": [-64, 59, 63, 65, 69, 71, 74, 76, 87, 95, 103, 115, 115, 115, 133, 140, 151, 155, 161, 174, 185, 193, 197, 206, 221, 252, 275, 285, 316, 319, 324, 344, 356, 395, 405, 419, 460, 468, 500, 632, 636, 656, 774, 799, 805]}, "(0, 0, ζ)": {"ζ = 0": [-88, -64, -64, 0, 0, 0, 43, 71, 71, 76, 91, 91, 95, 95, 95, 103, 103, 125, 125, 125, 196, 196, 220, 220, 223, 237, 242, 265, 265, 327, 327, 373, 380, 380, 384, 402, 465, 465, 628, 628, 639, 639, 653, 827, 830], "ζ = 1/4*": [-96, -79, -79, 34, 34, 41, 58, 68, 68, 88, 92, 92, 94, 94, 96, 110, 110, 129, 135, 135, 190, 190, 203, 222, 222, 223, 264, 267, 267, 322, 322, 370, 382, 382, 386, 402, 466, 466, 630, 630, 638, 638, 654, 823, 833], "ζ = 1/2": [-103, -91, -91, 55, 55, 57, 58, 58, 68, 94, 95, 95, 98, 98, 99, 109, 109, 155, 160, 160, 163, 164, 164, 223, 234, 234, 264, 264, 272, 318, 318, 367, 383, 383, 390, 401, 466, 466, 633, 633, 634, 634, 654, 820, 835]}}, "density_of_states": {"bin_width_cm-1": 50, "percent_of_modes": [3, 19, 14, 10, 8, 7, 7, 5, 4, 5, 1, 0, 5, 2, 1, 2, 4], "percent_imaginary": 2.6}, "mean_frequency_cm-1": null, "zero_point_energy_meV_per_atom": null, "vibrational_entropy_J_per_K_mol_atoms": null, "isochoric_heat_capacity_J_per_K_mol_atoms": null}, "structure": {"cell": {"a": 5.958, "c": 7.643}, "sites": [["Ba", "1a", 0, 0, 0], ["Ba", "2d", "1/3", "2/3", 0.2972], ["Sr", "1b", 0, 0, 0.5], ["Nb", "2d", "1/3", "2/3", 0.8322], ["O", "3e", 0.5, 0, 0], ["O", "6i", 0.1771, 0.8229, 0.7023]], "relaxed_in": "r²SCAN", "starting_structure": "a calculated one from the Materials Project"}, "ground_state": {"method": "r²SCAN", "program": "our DFT code", "energy_above_hull_meV_per_atom": 8, "magnetic_order": "none"}, "notes_on_the_results": {"notes": ["There are imaginary modes at 4 of the 4 wavevectors that were calculated. The lowest calculated mode is 103i cm⁻¹ at A. It has 100% of its kinetic energy on O, and moves the atoms mostly perpendicular to c. O moves furthest. So the crystal would distort at 0 K, unless zero-point motion prevents it. Heat can make such a structure stable, which harmonic phonons can't show.", "The optical frequencies at Γ are without the shift of the longitudinal modes, which takes none above the highest.", "The sums over the modes don't count as values, since they need every mode to be real. With every imaginary mode, which is 2.6% of all, taken as a real one of the same size, the sums over the zone give a mean frequency of 275 cm⁻¹, a zero-point energy of 51.1 meV per atom, and at 298 K an entropy of 28.5 and a heat capacity of 20.8 J/(K·mol of atoms). The lowest gap in the spectrum runs from 422 to 456 cm⁻¹.", "The remaining notes are on the crystal's structure and ground state.", "The crystal lies 8 meV per atom above another structure of this formula, a measured one (COD 2020161) in space group P6_3/m."]}, "run_times": {"this_property": ["Our DFT code, r²SCAN single point (15 atoms, 144 k-points): 17 s on 4 vCPUs (AMD EPYC).", "Our DFT code, r²SCAN single point, 52 runs: from 11 s (15 atoms, 144 k-points) to 47 s (30 atoms, 72 k-points) on 16 vCPUs (AMD EPYC), summing to 21 min.", "Our DFT code, r²SCAN DFPT permittivity and Born charges with their ground state (15 atoms, 36 k-points, further k-points of its own for the field's response): 15 s on 16 vCPUs (AMD EPYC).", "phonopy, phonon spectrum and thermal properties from given force constants (15 atoms): 4 s on 4 vCPUs (AMD EPYC).", "phonopy, phonon density of states from given force constants (15 atoms): 3 s on 4 vCPUs (AMD EPYC).", "phonopy, phonon dispersion from given force constants (15 atoms): 2 s on 4 vCPUs (AMD EPYC).", "Together these used 5.7 vCPU-hours."]}}